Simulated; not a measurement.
{"formula": "K2PaCl6", "space_group": "C2/m", "property": "relaxed structure and formation energy", "method": {"name": "r²SCAN+rVV10", "program": "dft", "known_error": "On compounds of Pa to Cm in our tests, with or without rVV10, it missed over 50 measured formation enthalpies by 0.07 to 0.08 eV per atom and 147 volumes by 2.2% on average. Its competing phases and elements may have used any of our builds. Put on one zero, their energies agreed within 0.13 meV per atom in nine of ten, but about one magnetic run in fifty ended in another state."}, "notes": ["The values with spin–orbit coupling rest on a further run, with no atom moved and the spins started along c. All the others leave it out. With Pa to Cm we haven't tested the coupling's effect on the formation energy against measurement, and it can differ much between functionals and between programs.", "The hull is built from a list of measured and predicted phases of these elements, in the same method. Most of those were relaxed by a learned potential and then loosely by DFT, which in a few left the potential's cell as it was.", "In our tests the cohesive energies of Th to Cm missed by up to 1 eV per atom.", "A label such as Cl1 counts that element's sites, in the structure's order.", "The formation energy is relative to bcc K, tetragonal Pa and Cl₂ molecules.", "Few compounds of Pa have been made, so a missing competing phase is likelier than usual.", "A partly filled 5f shell has several states in r²SCAN, and a calculation can end in one that is up to 0.1 eV per atom above the lowest, with another gap and another ranking of the magnetic orders.", "The moments on protactinium are the spins alone, without the orbital moment, which opposes the spin and is usually as large or larger. The real moments on protactinium, and their order, may be quite different, or they may vanish.", "Protactinium has no stable isotope, so this crystal is radioactive.", "With spin–orbit coupling a gap in r²SCAN+rVV10 is usually too narrow, so it needn't be nearer the real one than the gap without.", "r²SCAN+rVV10 can choose the wrong magnetic order, or give one to a crystal that really has none."], "caution": "Some of these results are doubtful; see the notes after them.", "values": {"formation_energy_eV_per_atom": -2.326, "energy_above_hull_meV_per_atom": 15, "cohesive_energy_eV_per_atom": 4.17, "band_gap_eV": 1.32, "gap_is_direct": true, "least_direct_gap_eV": 1.32, "density_g_per_cm3": 3.19, "volume_Å3_per_atom": 30.17, "magnetic_order": "ferromagnetic", "kind_of_order_is_decided_in_this_method": false, "net_moment_μB_per_formula_unit": 1.0, "formation_energy_with_spin_orbit_eV_per_atom": -2.324, "band_gap_with_spin_orbit_eV": 1.13, "dimensions_of_bonding": 3, "is_polar": false, "nearest_neighbours_Å": {"Pa–Cl": 2.64, "K–Cl": 3.11}, "neighbours": {"K": "7 Cl (5 at 3.11 to 3.24 and 2 at 3.69 Å) [2 more Cl at 3.98 Å]", "Pa": "6 Cl at 2.64 Å [PaCl₆ octahedron]", "Cl1": "1 Pa at 2.64 Å and 3 K (1 at 3.11 and 2 at 3.69 Å)", "Cl2": "1 Pa at 2.64 Å and 2 K at 3.22 and 3.24 Å"}, "lowest_mixture_of_other_formulas": [{"formula": "PaCl4", "space_group": "I4_1/amd", "share_of_atoms": 0.556, "formation_energy_eV_per_atom": -2.295, "structure_is_from": "the Materials Project"}, {"formula": "KCl", "space_group": "Fm-3m", "share_of_atoms": 0.444, "formation_energy_eV_per_atom": -2.288, "structure_is_from": "the Materials Project"}], "energy_above_that_mixture_meV_per_atom": -34}, "structure": {"cell": {"a": 12.499, "b": 7.182, "c": 7.415, "beta": 125.32}, "sites": [["K", "4i", 0.2401, 0, 0.7251], ["Pa", "2a", 0, 0, 0], ["Cl", "4i", 0.2504, 0, 0.1542], ["Cl", "8j", 0.0498, 0.2545, 0.2964]], "relaxed_in": "r²SCAN+rVV10", "before_relaxation": {"source": "a guess, made by putting other elements into another crystal's structure, and relaxing or resizing it with learned potentials", "space_group": "C2/m", "cell": {"a": 13.315, "b": 7.63, "c": 7.709, "beta": 124.86}, "sites": [["K", "4i", 0.2437, 0, 0.7087], ["Pa", "2a", 0, 0, 0], ["Cl", "4i", 0.2267, 0, 0.0997], ["Cl", "8j", 0.0667, 0.2429, 0.2958]]}}, "notes_on_the_results": {"notes": ["DFT reaches this structure both by itself and after a learned potential has taken the relaxation's first steps. No distortion of lower symmetry was looked for, except any that an order of spins or orbitals brings, so the crystal may be unstable against one.", "Another state ties with parallel spins, which are shown by convention.", "The crystal lies 15 meV per atom above another structure of this formula, one from Alexandria in space group P2_1/c. That structure has a formation energy of −2.341 eV per atom and 30.5 Å³ per atom, and is listed with 18 atoms in its primitive cell. On its own mesh of k-points, that structure's gap is 1.4 eV in r²SCAN+rVV10 (a full calculation may find another magnetic order, and a gap that differs by about 1 eV).", "The magnetic order is undecided, since the lowest states are too close to rank with confidence. The spins lie 7.2 Å or more apart and hardly couple, so they would be paramagnetic at all but the lowest temperatures.", "The band gap is direct, at the zone-boundary point k = (0, 0, 0.5). Both edges of the gap belong to the majority spin. The valence bands are as high at the zone-boundary point k = (1, 0, 0), to within 0.01 eV. r²SCAN puts the filled 5f levels of protactinium too high and the empty ones too low, so the real gap may be much wider than r²SCAN's, as it was by 1.5 to 2 eV in our tests of three dioxides. Here k is in the reciprocal axes of the conventional cell."]}, "run_times": {"relaxation_and_ground_state": ["The learned potential PET-MAD, first guess at the structure, which DFT may not use (9 atoms): 15 s on 4 vCPUs (AMD EPYC).", "r²SCAN+rVV10 single point, 11 runs: from 8 s (9 atoms, 3×3×3 k-mesh, light settings) to 23 s (18 atoms, 15 k-points, spin-polarised, light settings) on 4 vCPUs (Intel Xeon), summing to 2.7 min.", "r²SCAN+rVV10 single point, 6 runs (spin-polarised): from 7 s (18 atoms, 16 k-points, light settings) to 34 s (18 atoms, 72 k-points) on 16 vCPUs, summing to 90 s.", "r²SCAN+rVV10 relaxation, 3 runs (9 atoms, spin-polarised): from 11 s (3×3×3 k-mesh, 2 steps) to 24 s (3×3×3 k-mesh, 5 steps) on 16 vCPUs (Intel Xeon), summing to 49 s.", "r²SCAN+rVV10 single point with band energies, 3 runs (9 atoms, 144 k-points, spin-polarised): from 12 s (bands at 20 k-points) to 21 s (bands at 36 k-points) on 16 vCPUs (Intel Xeon), summing to 50 s.", "r²SCAN+rVV10 single point with band energies (9 atoms, 3×3×3 k-mesh, bands at 14 k-points, spin-polarised): 16 s on 4 vCPUs (Intel Xeon).", "r²SCAN+rVV10+SOC single point with band energies, 2 runs (9 atoms, 3×3×3 k-mesh): 10 s (bands at 14 k-points) and 13 s (with a search for the band edges over many further k-points) on 16 vCPUs.", "Together these used 69 vCPU-minutes."]}}